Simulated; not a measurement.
{"material": "ZnSe/AlAs on GaAs(110)", "family": "junctions between semiconductors of different families", "design": {"substrate": "GaAs", "face": "110", "first": "ZnSe", "second": "AlAs"}, "junction": "ZnSe/AlAs on GaAs(110)", "substrate": "GaAs", "face": "110", "method": "VASP. Each layer is strained to the substrate's lattice and relaxed in r²SCAN+rVV10. Its band edges are HSE06's, plus the shift that spin–orbit coupling gives the valence edge in r²SCAN. A superlattice of the two, relaxed in r²SCAN, lines them up. An alloy's conduction edge is the centre of its lowest unfolded valley.", "check_against_measurements": {"summary": "Against 14 measured junctions between families, the barrier for holes missed by 0.38 eV on average and by up to 0.75. Ten have germanium or its tin alloy as one side, six of them from one laboratory, and all ten steps came out too large in size. Only two join a III–V to a II–VI, and both came out about 0.2 eV too small. The other two, with silicon and copper chloride, came out 0.6 eV too small, and silicon-rich layers were left out of these rules after that was seen. Ten were measured on (001), where the offset depends on the interface's make-up, and all were calculated on (110). Barriers for electrons missed by 0.34 on average, their changes were no better than predicting none, and the gaps weren't scored.", "properties": {"barrier for holes": {"bar": "missed, with values 0.38 eV off on average against a bar of 0.34, though its error in a change is 0.17 where predicting no change has 0.49", "least_change_taken_as_resolved": "0.65 eV"}}, "failed": {"barrier for electrons": "an error in a change of 0.34 eV, against a bar of 0.17 and 0.33 for predicting no change"}}, "limits": "The atoms are at rest and the interfaces abrupt. Each layer is taken as coherent and uniform, whether or not it could be grown so. This method's gaps are mostly too small, by up to about 0.3 eV in cubic III–V compounds, 0.5 in cubic II–VI ones and 0.9 in ZnO, so it can close a narrow gap that is really open. Real interfaces between families mix and dope each other, which is left out.", "definition": "A barrier is the step in energy that a carrier meets in passing from the first layer into the second, as the mean of the superlattice's two interfaces. For electrons it is the second layer's conduction edge less the first's, and for holes the first layer's valence edge less the second's.", "barriers_eV": {"HSE06": {"electrons": 0.173, "holes": -0.55}, "HSE06 with spin–orbit coupling": {"electrons": 0.173, "holes": -0.522}}, "alignment_as_calculated": "of type II, with electrons in the first layer and holes in the second, whose edges lie 1.80 eV apart, though its smaller barrier is near enough to zero for the method's error to change the type", "first_layer": {"material": "ZnSe", "cell": "four atoms", "unstrained_a_by_Vegards_law_A": 5.647, "mean_strain_in_plane_percent": 0.07, "strain_along_growth_axis_percent": -0.04, "mean_tensile_stress_in_plane_GPa": 0.1, "mean_bond_lengths_A": {"Zn–Se": 2.446}, "band_gap_eV": {"HSE06": 2.44, "HSE06 with spin–orbit coupling": 2.318}, "HSE06_valleys_above_conduction_edge_eV": {"Γ": [-0.0], "L": [1.22, 1.22, 1.23, 1.23], "X": [1.39, 1.39, 1.39], "Δ": [1.51, 1.51, 1.51]}, "r2SCAN_splitting_of_top_two_valence_bands_eV": 0.003, "structure_before_relaxing": {"cell_A": [[3.996, 0.0, 0.0], [0.0, 5.651, 0.0], [0.0, 0.0, 3.991]], "symbols": ["Zn", "Se", "Zn", "Se"], "positions_A": [[0.0, 0.0, 0.998], [0.0, 1.413, 2.994], [1.998, 2.826, 2.994], [1.998, 4.238, 0.998]]}, "structure_after_relaxing": {"cell_A": [[3.996, 0.0, 0.0], [0.0, 5.651, 0.0], [0.0, 0.0, 3.991]], "symbols": ["Zn", "Se", "Zn", "Se"], "positions_A": [[0.0, 0.0, 0.998], [0.0, 1.413, 2.994], [1.998, 2.826, 2.994], [1.998, 4.238, 0.998]]}}, "second_layer": {"material": "AlAs", "cell": "four atoms", "unstrained_a_by_Vegards_law_A": 5.665, "mean_strain_in_plane_percent": -0.25, "strain_along_growth_axis_percent": 0.19, "mean_tensile_stress_in_plane_GPa": -0.4, "mean_bond_lengths_A": {"Al–As": 2.451}, "band_gap_eV": {"HSE06": 2.063, "HSE06 with spin–orbit coupling": 1.969}, "HSE06_valleys_above_conduction_edge_eV": {"X": [0.01, 0.01, -0.0], "Δ": [0.16, 0.16, 0.15], "L": [0.86, 0.86, 0.82, 0.82], "Γ": [0.85]}, "r2SCAN_splitting_of_top_two_valence_bands_eV": 0.02, "structure_before_relaxing": {"cell_A": [[3.996, 0.0, 0.0], [0.0, 5.651, 0.0], [0.0, 0.0, 4.012]], "symbols": ["Al", "As", "Al", "As"], "positions_A": [[0.0, 0.0, 1.003], [0.0, 1.413, 3.009], [1.998, 2.826, 3.009], [1.998, 4.238, 1.003]]}, "structure_after_relaxing": {"cell_A": [[3.996, 0.0, 0.0], [0.0, 5.651, 0.0], [0.0, 0.0, 4.013]], "symbols": ["Al", "As", "Al", "As"], "positions_A": [[-0.0, 0.001, 1.003], [0.0, 1.411, 3.01], [1.998, 2.827, 3.01], [1.998, 4.237, 1.003]]}}, "superlattice_before_relaxing": {"cell_A": [[3.996, 0.0, 0.0], [0.0, 5.651, 0.0], [0.0, 0.0, 32.019]], "symbols": ["Zn", "Se", "Zn", "Se", "Zn", "Se", "Zn", "Se", "Zn", "Se", "Zn", "Se", "Zn", "Se", "Zn", "Se", "Al", "As", "Al", "As", "Al", "As", "Al", "As", "Al", "As", "Al", "As", "Al", "As", "Al", "As"], "positions_A": [[0.0, 0.0, 0.998], [0.0, 1.413, 2.994], [1.998, 2.826, 2.994], [1.998, 4.238, 0.998], [0.0, 0.0, 4.989], [0.0, 1.413, 6.985], [1.998, 2.826, 6.985], [1.998, 4.238, 4.989], [0.0, 0.0, 8.981], [0.0, 1.413, 10.976], [1.998, 2.826, 10.976], [1.998, 4.238, 8.981], [0.0, 0.0, 12.972], [0.0, 1.413, 14.968], [1.998, 2.826, 14.968], [1.998, 4.238, 12.972], [0.0, 0.001, 16.969], [0.0, 1.411, 18.975], [1.998, 2.827, 18.975], [1.998, 4.237, 16.969], [0.0, 0.001, 20.982], [0.0, 1.411, 22.989], [1.998, 2.827, 22.989], [1.998, 4.237, 20.982], [0.0, 0.001, 24.996], [0.0, 1.411, 27.002], [1.998, 2.827, 27.002], [1.998, 4.237, 24.996], [0.0, 0.001, 29.009], [0.0, 1.411, 31.016], [1.998, 2.827, 31.016], [1.998, 4.237, 29.009]]}, "superlattice_after_relaxing": {"cell_A": [[3.996, 0.0, 0.0], [0.0, 5.651, 0.0], [0.0, 0.0, 32.019]], "symbols": ["Zn", "Se", "Zn", "Se", "Zn", "Se", "Zn", "Se", "Zn", "Se", "Zn", "Se", "Zn", "Se", "Zn", "Se", "Al", "As", "Al", "As", "Al", "As", "Al", "As", "Al", "As", "Al", "As", "Al", "As", "Al", "As"], "positions_A": [[-0.0, 0.014, 0.907], [-0.0, 1.327, 2.989], [1.998, 2.737, 2.985], [1.998, 4.189, 0.988], [-0.0, -0.075, 4.99], [-0.0, 1.337, 6.99], [1.998, 2.753, 6.982], [1.998, 4.161, 4.977], [-0.0, -0.072, 8.992], [0.0, 1.337, 10.994], [1.998, 2.751, 10.98], [1.998, 4.163, 8.981], [0.0, -0.088, 12.984], [0.0, 1.365, 14.978], [1.998, 2.84, 15.059], [1.998, 4.154, 12.979], [0.0, 0.018, 17.019], [0.0, 1.489, 18.972], [1.998, 2.906, 18.984], [1.998, 4.289, 16.978], [0.0, 0.073, 20.978], [0.0, 1.483, 22.982], [1.998, 2.898, 22.993], [1.998, 4.308, 20.992], [0.0, 0.072, 24.986], [0.0, 1.482, 26.988], [1.998, 2.898, 27.002], [1.998, 4.308, 24.997], [-0.0, 0.08, 28.996], [-0.0, 1.462, 31.005], [1.998, 2.843, 30.963], [1.998, 4.313, 29.009]]}, "run_times": ["r²SCAN+rVV10 relaxation of a strained layer in VASP, 2 runs (4 atoms): 47 to 49 s each on 16 vCPUs (AMD EPYC, Intel Xeon).", "r²SCAN and HSE06 levels of a strained layer in VASP, 2 runs (4 atoms): 58 to 163 s each on 16 vCPUs (AMD EPYC).", "r²SCAN levels of a strained layer, without and with spin–orbit coupling, in VASP, 2 runs (4 atoms): 23 to 51 s each on 16 vCPUs (AMD EPYC).", "r²SCAN relaxation of the superlattice in VASP (32 atoms): 496 s on 16 vCPUs (AMD EPYC)."]}